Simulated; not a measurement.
{"formula": "La2YP3", "space_group": "P-3m1", "property": "electric field gradients and quadrupole couplings", "method": {"name": "r²SCAN+rVV10", "program": "dft", "known_error": "In our tests on 74 crystals, 83 quadrupole couplings of various elements lay typically 10% from the measured ones, and within 25% four times in five, though small ones can be far off."}, "notes": ["The gradients are for atoms at rest. Vzz is the tensor's principal value of largest size. A coupling is the size of eQVzz/h, for the isotope's tabulated quadrupole moment Q (Stone, IAEA, INDC(NDS)-0833, 2021). A site's number counts its element's sites in the structure's order."], "caution": "Some of these results are doubtful; see the notes after them.", "values": {"sites": {"La": {"Vzz_1e21_V_per_m2": -0.26, "asymmetry": 0.0, "Vzz_axis": "along c", "isotope": "139La", "quadrupole_coupling_size_MHz": 1.3, "highest_NQR_line_MHz": 0.279}, "Y": {"Vzz_1e21_V_per_m2": 0.12, "asymmetry": 0.0}, "P1": {"Vzz_1e21_V_per_m2": 0.04, "asymmetry": 0.0}, "P2": {"Vzz_1e21_V_per_m2": -0.06, "asymmetry": 0.0}}}, "structure": {"cell": {"a": 4.188, "c": 10.261}, "sites": [["La", "2d", "1/3", "2/3", 0.3266], ["Y", "1a", 0, 0, 0], ["P", "1b", 0, 0, 0.5], ["P", "2d", "1/3", "2/3", 0.8454]], "relaxed_in": "r²SCAN+rVV10", "starting_structure": "a calculated one from the Open Quantum Materials Database"}, "ground_state": {"method": "r²SCAN+rVV10", "program": "dft", "energy_above_hull_meV_per_atom": 15, "magnetic_order": "none"}, "notes_on_the_results": {"notes": ["At Y, P1 and P2, a coarser mesh of k-points may change the gradient by up to a quarter, or by 0.04 × 10²¹ V/m² where it is small.", "The remaining notes are on the crystal's structure and ground state.", "The ground state's bands, in r²SCAN+rVV10, touch or overlap only slightly, and that functional can close a real gap."]}, "run_times": {"this_property": ["r²SCAN+rVV10 single point with electric field gradients, 2 runs (6 atoms): 8 s (1,125 k-points) and 11 s (3,087 k-points) on 16 vCPUs (AMD EPYC)."]}}